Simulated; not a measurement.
{"formula": "BaMg6Tl2", "space_group": "P4/mmm", "property": "Bader charges", "method": {"name": "r²SCAN, with Bader's analysis of the density", "program": "our DFT code", "known_error": "In our tests on over 100 crystals, our DFT code's and VASP's mean charges of an element differed by 0.01 e in the median, and by about 0.3 e at most, in perchlorates, where our DFT code's match a calculation with all the electrons."}, "notes": ["Sites are numbered by element in the order of the structure's list, and are given only where an element's atoms differ by 0.05 e or more.", "A Bader charge is not an oxidation state: in a salt it's usually smaller, and in an alloy it also counts how the atoms share the space.", "Our own script averages the atoms' charges, and gives any maximum of the density on a bond between two like atoms of a non-metal or metalloid to those atoms.", "Electrons between the atoms, as in an electride, count as an atom's unless the density has a maximum there.", "The values leave out spin–orbit coupling."], "structure": {"cell": {"a": 4.814, "c": 10.469}, "sites": [["Ba", "1a", 0, 0, 0], ["Mg", "1b", 0, 0, 0.5], ["Mg", "1d", 0.5, 0.5, 0.5], ["Mg", "4i", 0, 0.5, 0.3051], ["Tl", "2h", 0.5, 0.5, 0.1471]], "relaxed_in": "r²SCAN", "starting_structure": "a calculated one from the Alexandria database"}, "values": {"mean_charges_e": {"Ba": 1.24, "Mg": 0.49, "Tl": -2.09}, "charges_of_unlike_sites_e": {"Mg1": -0.64, "Mg2": 0.17, "Mg3": 0.85}, "mean_basin_volumes_Å3": {"Ba": 30.6, "Mg": 18.9, "Tl": 49.3}}, "ground_state": {"method": "r²SCAN", "program": "our DFT code", "energy_above_hull_meV_per_atom": 11, "magnetic_order": "none"}, "run_times": {"this_property": ["Our DFT code, r²SCAN single point with Bader charges (9 atoms, 384 k-points): 30 s on 4 vCPUs (Intel Xeon)."]}}